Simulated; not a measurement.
{"material": "Au(111) on BaO-ended BaZrO₃(001) (cubic perovskite structure)", "family": "metal films on oxides and halides", "design": {"metal": "Au(111)", "substrate": "BaZrO3(001):BaO"}, "interface": "Au(111) on BaO-ended BaZrO₃(001) (cubic perovskite structure)", "metal_structure": "fcc", "model": "A clean film on a clean face, at 0 K. It is strained to a common cell with at least six of its atoms to a layer, and never to a smaller one or a multiple of that, even where the two lattices match, so it usually meets the face at many different sites. The work of adhesion is the work to part them, or twice the metal's surface energy if that is less. The contact angle follows from it by the Young–Dupré equation.", "method": "r²SCAN+rVV10 with PAW at 450 eV, in the DFT code. The learned potential PET-MAD searched for the face's reconstruction and the film's placing, and DFT relaxed the lowest that it found, with the ceramic's lower half held and the film's outer layers rigid. There is no dipole correction. Each material's crystal and surface energy, and an insulator's band edges, were calculated once beforehand, and aren't among this design's timed runs.", "check_against_measurements": {"summary": "The work of adhesion was compared with published wetting, mostly read at second hand (Harding 1970, Ogino 1973, Li 1992, Gladkikh 2015, and others). Nearly all is of liquid drops, whose works were divided by 0.78, the median ratio of the liquids' measured tensions to the calculated surface energies. On 46 pairs, changes were 0.73 J/m² off, against 0.84 for predicting none, but changes of substrate alone were no better than predicting none, and Fe, Co and Ni on silica came out about 1 J/m² too low. So the least change is supported only for a change of metal. A single contact angle, fitted to all pairs, does better, at 0.60. Pairs that reacted in the laboratory were left out, though some are allowed here, such as Ti on MgO. The angle was not scored, and the height and the barrier are unchecked. Three pairs that were found later, on Y₂O₃ and BaTiO₃, were missed by 0.4 to 0.6 J/m², and leave those figures nearly as they are. Only 16 of the listed crystals were compared, so the rest are unchecked, as are films of Sb, Bi and compounds.", "properties": {"work of adhesion": {"bar": "missed, with an error in a change of 0.73 J/m² where at most 0.45 was allowed, and 73% of signs right where 80% were needed", "least_change_taken_as_resolved": "0.8 J/m²"}}, "failed": {"a work of adhesion's change between two substrates": "an error in a change of 0.68 J/m², against a bar of 0.45 and 0.60 for predicting no change"}}, "work_of_adhesion_J_per_m2": 0.69, "work_to_part_J_per_m2": 0.69, "work_to_part_before_sides_relax_J_per_m2": 0.73, "work_to_part_by_PET_MAD_J_per_m2": 0.47, "contact_angle_degrees": 116, "metal_surface_energy_J_per_m2": 1.22, "ceramic_surface_energy_mean_of_both_faces_J_per_m2": 1.36, "first_layer_above_highest_ceramic_atom_angstrom": 2.97, "first_layer_to_nearest_ceramic_atom": {"Au–Ba": {"least_angstrom": 3.27, "mean_angstrom": 3.54}, "Au–O": {"least_angstrom": 2.74, "mean_angstrom": 3.44}, "Au–Zr": {"least_angstrom": 4.79, "mean_angstrom": 5.29}}, "in_the_top_angstrom_of_a_cell_of_the_bare_face": "1 O and 1 Ba", "area_angstrom2": 87.9, "film_principal_strains": [0.0227, -0.0159], "angle_as_laid_between_film_shortest_in_plane_bond_and_face_shortest_repeat_degrees": 14.0, "k_mesh": [4, 2, 1], "electron_barrier_with_HSE06_edges_eV": 3.13, "ceramic_HSE06_gap_on_its_mesh_eV": 4.71, "barrier_range_over_the_middle_atoms_eV": 0.57, "barrier_definition": "The bulk's HSE06 conduction edge, lined up on the electrostatic potential at the slab's middle atoms, less the slab's r²SCAN+rVV10 Fermi level. The range is the span of those atoms' line-ups. That span is between single sites of a thin, relaxed slab, and isn't the mean's error. In 173 test designs the innermost atoms alone moved the mean by at most about 0.25 eV.", "bulk_HSE06_and_r2SCAN_edges_seconds_on_16_CPUs": 10, "structure_relaxed_by_PET_MAD": {"cell_angstrom": [[4.193, 4.193, 0.0], [-12.58, 8.387, 0.0], [0.0, 0.0, 27.629]], "elements": ["Ba", "Ba", "Ba", "Ba", "Ba", "O", "O", "O", "O", "O", "Zr", "Zr", "Zr", "Zr", "Zr", "O", "O", "O", "O", "O", "O", "O", "O", "O", "O", "Ba", "Ba", "Ba", "Ba", "Ba", "O", "O", "O", "O", "O", "Zr", "Zr", "Zr", "Zr", "Zr", "O", "O", "O", "O", "O", "O", "O", "O", "O", "O", "Au", "Au", "Au", "Au", "Au", "Au", "Au", "Au", "Au", "Au", "Au", "Au", "Au", "Au", "Au", "Au", "Au", "Au", "Au", "Au", "Au", "Au", "Au", "Au", "Au", "Au", "Au", "Au", "Au", "Au", "Au", "Au", "Au", "Au", "Au", "Au", "Au", "Au", "Au", "Au", "Au", "Au", "Au", "Au", "Au", "Au", "Au", "Au"], "positions_angstrom": [[-8.438, 8.368, 11.65], [-4.219, 4.155, 11.65], [-4.174, 8.426, 11.652], [0.022, 0.02, 11.648], [-0.005, 4.222, 11.648], [-6.392, 6.2, 11.718], [-2.164, 2.108, 11.705], [-1.979, 6.361, 11.697], [-6.205, 10.601, 11.697], [-10.497, 10.393, 11.705], [-6.296, 6.289, 9.702], [-2.103, 2.101, 9.693], [-2.096, 6.295, 9.688], [-6.291, 10.49, 9.687], [2.095, 2.095, 9.693], [-8.386, 6.288, 9.574], [0.002, 6.266, 9.568], [-4.195, 6.302, 9.687], [-8.384, 10.47, 9.647], [-0.006, 2.113, 9.639], [-6.284, 8.388, 9.687], [-2.113, 4.199, 9.64], [-6.278, 4.195, 9.583], [-10.497, 8.389, 9.564], [2.117, 4.189, 9.656], [-8.387, 8.387, 7.491], [-4.193, 4.193, 7.491], [-4.193, 8.387, 7.491], [0.0, 0.0, 7.491], [-0.0, 4.193, 7.491], [-6.29, 6.29, 7.491], [-2.097, 2.097, 7.491], [-2.097, 6.29, 7.491], [-6.29, 10.483, 7.491], [2.097, 2.097, 7.491], [-6.29, 6.29, 5.516], [-2.096, 2.097, 5.516], [-2.096, 6.29, 5.516], [-6.29, 10.483, 5.516], [2.097, 2.097, 5.516], [-8.387, 6.29, 5.502], [-0.0, 6.29, 5.502], [-4.194, 6.29, 5.502], [-8.387, 10.483, 5.502], [-0.0, 2.097, 5.502], [-6.29, 8.386, 5.5], [-2.097, 4.193, 5.5], [-2.097, 8.386, 5.5], [-10.483, 8.386, 5.5], [2.096, 4.193, 5.5], [-1.799, 7.414, 14.859], [-9.503, 17.202, 14.94], [-4.589, 8.114, 14.976], [0.3, 9.519, 14.936], [-11.579, 15.091, 14.855], [-8.084, 11.595, 14.951], [-3.187, 13.006, 14.939], [-2.484, 10.223, 14.757], [-10.879, 12.306, 14.91], [-6.001, 13.711, 14.847], [-5.295, 10.904, 14.849], [-8.79, 14.413, 14.9], [-1.334, 9.031, 17.317], [-13.189, 14.631, 17.338], [-4.1, 9.749, 17.324], [-3.401, 6.932, 17.373], [-11.108, 16.706, 17.361], [-7.603, 13.226, 17.348], [-6.892, 10.419, 17.369], [-2.019, 11.806, 17.356], [-10.4, 13.917, 17.348], [-9.701, 11.116, 17.358], [-4.824, 12.525, 17.326], [-8.304, 16.019, 17.362], [-0.839, 10.644, 19.762], [-0.14, 7.848, 19.762], [-3.634, 11.343, 19.762], [-2.936, 8.547, 19.762], [-2.237, 5.752, 19.762], [-7.129, 14.837, 19.762], [-6.43, 12.042, 19.762], [-5.731, 9.246, 19.762], [-9.924, 15.536, 19.762], [-9.225, 12.74, 19.762], [-8.526, 9.945, 19.762], [-12.021, 13.439, 19.762], [-1.771, 7.382, 22.129], [-9.458, 17.167, 22.129], [-4.566, 8.081, 22.129], [0.326, 9.479, 22.129], [-11.555, 15.07, 22.129], [-8.061, 11.576, 22.129], [-3.168, 12.974, 22.129], [-2.47, 10.178, 22.129], [-10.856, 12.275, 22.129], [-5.964, 13.672, 22.129], [-5.265, 10.877, 22.129], [-8.76, 14.371, 22.129]]}, "structure_relaxed_by_DFT": {"cell_angstrom": [[4.193, 4.193, 0.0], [-12.58, 8.387, 0.0], [0.0, 0.0, 27.629]], "elements": ["Ba", "Ba", "Ba", "Ba", "Ba", "O", "O", "O", "O", "O", "Zr", "Zr", "Zr", "Zr", "Zr", "O", "O", "O", "O", "O", "O", "O", "O", "O", "O", "Ba", "Ba", "Ba", "Ba", "Ba", "O", "O", "O", "O", "O", "Zr", "Zr", "Zr", "Zr", "Zr", "O", "O", "O", "O", "O", "O", "O", "O", "O", "O", "Au", "Au", "Au", "Au", "Au", "Au", "Au", "Au", "Au", "Au", "Au", "Au", "Au", "Au", "Au", "Au", "Au", "Au", "Au", "Au", "Au", "Au", "Au", "Au", "Au", "Au", "Au", "Au", "Au", "Au", "Au", "Au", "Au", "Au", "Au", "Au", "Au", "Au", "Au", "Au", "Au", "Au", "Au", "Au", "Au", "Au", "Au", "Au"], "positions_angstrom": [[-8.408, 8.378, 11.574], [-4.2, 4.171, 11.579], [-4.175, 8.401, 11.577], [0.017, 0.014, 11.584], [0.002, 4.202, 11.586], [-6.375, 6.221, 11.723], [-2.135, 2.099, 11.695], [-2.047, 6.354, 11.689], [-6.207, 10.548, 11.691], [-10.499, 10.401, 11.701], [-6.295, 6.286, 9.676], [-2.098, 2.097, 9.677], [-2.095, 6.293, 9.674], [-6.284, 10.486, 9.674], [2.098, 2.092, 9.677], [-8.382, 6.287, 9.582], [0.001, 6.285, 9.599], [-4.2, 6.292, 9.658], [-8.382, 10.484, 9.648], [-0.002, 2.099, 9.631], [-6.29, 8.382, 9.659], [-2.099, 4.197, 9.639], [-6.288, 4.197, 9.591], [-10.484, 8.386, 9.584], [2.1, 4.187, 9.645], [-8.387, 8.387, 7.491], [-4.193, 4.193, 7.491], [-4.193, 8.387, 7.491], [0.0, 0.0, 7.491], [0.0, 4.193, 7.491], [-6.29, 6.29, 7.491], [-2.097, 2.097, 7.491], [-2.097, 6.29, 7.491], [-6.29, 10.483, 7.491], [2.097, 2.097, 7.491], [-6.29, 6.29, 5.516], [-2.096, 2.097, 5.516], [-2.096, 6.29, 5.516], [-6.29, 10.483, 5.516], [2.097, 2.097, 5.516], [-8.387, 6.29, 5.502], [-0.0, 6.29, 5.502], [-4.194, 6.29, 5.502], [-8.387, 10.483, 5.502], [-0.0, 2.097, 5.502], [-6.29, 8.386, 5.5], [-2.097, 4.193, 5.5], [-2.097, 8.386, 5.5], [-10.483, 8.386, 5.5], [2.096, 4.193, 5.5], [-1.854, 7.435, 14.637], [-9.544, 17.235, 14.772], [-4.643, 8.15, 14.807], [0.25, 9.555, 14.762], [-11.618, 15.134, 14.676], [-8.132, 11.635, 14.793], [-3.245, 13.033, 14.769], [-2.523, 10.258, 14.437], [-10.928, 12.343, 14.747], [-6.046, 13.758, 14.597], [-5.36, 10.931, 14.602], [-8.835, 14.445, 14.719], [-1.38, 9.046, 17.037], [-13.214, 14.655, 17.08], [-4.111, 9.782, 17.04], [-3.419, 6.949, 17.111], [-11.139, 16.721, 17.104], [-7.615, 13.246, 17.084], [-6.898, 10.423, 17.106], [-2.049, 11.803, 17.089], [-10.42, 13.931, 17.096], [-9.724, 11.113, 17.099], [-4.863, 12.53, 17.05], [-8.327, 16.033, 17.106], [-0.807, 10.612, 19.433], [-0.108, 7.816, 19.433], [-3.603, 11.31, 19.433], [-2.904, 8.515, 19.433], [-2.205, 5.719, 19.433], [-7.097, 14.805, 19.433], [-6.398, 12.009, 19.433], [-5.699, 9.214, 19.433], [-9.893, 15.504, 19.433], [-9.194, 12.708, 19.433], [-8.495, 9.913, 19.433], [-11.989, 13.407, 19.433], [-1.739, 7.35, 21.8], [-9.427, 17.134, 21.8], [-4.534, 8.049, 21.8], [0.358, 9.447, 21.8], [-11.523, 15.038, 21.8], [-8.029, 11.544, 21.8], [-3.137, 12.941, 21.8], [-2.438, 10.146, 21.8], [-10.824, 12.242, 21.8], [-5.932, 13.64, 21.8], [-5.233, 10.845, 21.8], [-8.728, 14.339, 21.8]]}, "run_times": ["search of a film's placings with PET-MAD (98 atoms): 55 s on 16 vCPUs (AMD EPYC).", "r²SCAN+rVV10 relaxation of a slab, 5 runs (48 to 98 atoms): 40 to 388 s each on 16 vCPUs (AMD EPYC).", "r²SCAN+rVV10 levels of a slab (98 atoms): 154 s on 16 vCPUs (Intel Xeon)."]}